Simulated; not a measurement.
{"formula": "Y8As3PS3", "space_group": "R-3m", "property": "orbital make-up of the electronic states", "method": {"name": "r²SCAN, with Löwdin's projections of the states", "program": "our DFT code", "known_error": "In our tests on 61 crystals, our DFT code and VASP agreed within 0.05 eV on a centre and 1 point on a share nine times in ten, but another choice of orbitals often changes a share by 10 to 60% of itself, and typically moves a centre by 0.1 eV, or by 0.3 for an early metal's d and 0.7 for a metal's p."}, "notes": ["Our DFT code projects the states on free atoms' orbitals, made orthogonal by Löwdin's method, and our own script averages over energy, so counts and shares are approximate.", "A shell's centre is the mean energy of the middle 80% of its filled states, over all its element's atoms, and its marks are the means around their 10% and 90% points. Its count includes its share of the bonds, so a formally empty shell has one too.", "Energies are from the Fermi level, and states are counted down to −17 eV. A shell may have gaps between its marks, so its centre is a mean and needn't be a level. Weight in a distant band can pull a mark far out, and the centre too.", "Densities of states are of both spins, and are converged to about 5%, except beside narrow peaks and in dips. Those at the Fermi level are averaged over about 0.1 eV, so beside a steep edge they take in its tail.", "The rest of the states lies in shells that aren't named, such as most elements' outer s, or in no orbital, as between the atoms. Most metals' empty p shells aren't projected on, so their neighbours' counts and shares take in part of that weight.", "The d shell of Y is wide enough to take in part of the neighbours' states, so its weight in the filled states and at the Fermi level can be too high."], "values": {"filled_shells": {"Y 4d": {"electrons_per_atom": 2.1, "centre_eV": null, "lower_mark_eV": null, "upper_mark_eV": -0.4}, "As 4s": {"electrons_per_atom": 1.5, "centre_eV": -11.29, "lower_mark_eV": -11.6, "upper_mark_eV": -10.8}, "As 4p": {"electrons_per_atom": 3.9, "centre_eV": -3.16, "lower_mark_eV": -4.4, "upper_mark_eV": -2.3}, "P 3p": {"electrons_per_atom": 3.9, "centre_eV": -3.37, "lower_mark_eV": -4.4, "upper_mark_eV": -2.5}, "S 3p": {"electrons_per_atom": 4.7, "centre_eV": -5.2, "lower_mark_eV": -5.9, "upper_mark_eV": -3.9}}, "states_at_the_fermi_level_per_eV_per_atom": 0.44, "mean_states_per_eV_per_atom_in_ranges_from_the_fermi_level": {"−1.5 to 0 eV": 0.27, "−0.3 to 0 eV": 0.34, "0 to 0.3 eV": 0.4, "0 to 1.5 eV": 0.49}, "shares_at_the_fermi_level_percent": {"Y 4d": 85, "As 4p": 5, "S 3p": 3, "P 3p": 1, "the rest": 7}, "states_at_the_fermi_level_per_eV_per_atom_of_its_element": {"Y 4d": 0.7, "As 4s": 0.003, "As 4p": 0.1, "P 3p": 0.042, "S 3p": 0.072}}, "structure": {"cell": {"a": 7.983, "c": 19.649}, "sites": [["Y", "6c", 0, 0, 0.25], ["Y", "18h", 0.1642, 0.8358, 0.081], ["As", "9d", 0.5, 0, 0.5], ["P", "3a", 0, 0, 0], ["S", "9e", 0.5, 0, 0]], "relaxed_in": "r²SCAN", "starting_structure": "a calculated one from the Alexandria database"}, "ground_state": {"method": "r²SCAN", "program": "our DFT code", "energy_above_hull_meV_per_atom": 28, "magnetic_order": "none"}, "notes_on_the_results": {"notes": ["Part of Y 4d lies far down, among the s bands, which pull its lower mark down to −9.4 eV, and can pull its centre too, which comes out at −3.27 eV, so neither is given as a value.", "Within 1.5 eV of the Fermi level the density of states, per eV and atom and averaged over about 0.1 eV, is highest (0.74) at the upper end of that range. Unaveraged, it is under 0.002, as in a gap or a very light band, from about −1.77 to −1.37 eV."]}, "run_times": {"this_property": ["Our DFT code, r²SCAN single point with density of states (15 atoms, 6×6×6 k-mesh, 10×10×10 k-mesh for the density of states): 31 s on 16 vCPUs (AMD EPYC)."]}}